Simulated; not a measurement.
{"formula": "Li2Sn2S3", "space_group": "C2/m", "property": "electric field gradients and quadrupole couplings", "method": {"name": "r²SCAN", "program": "dft", "known_error": "In our tests on 74 crystals, 83 quadrupole couplings of various elements lay typically 10% from the measured ones, and within 25% four times in five, though small ones can be far off."}, "notes": ["The gradients are for atoms at rest. Vzz is the tensor's principal value of largest size. A coupling is the size of eQVzz/h, for the isotope's tabulated quadrupole moment Q (Stone, IAEA, INDC(NDS)-0833, 2021). A site's number counts its element's sites in the structure's order.", "Spin–orbit coupling is left out, which can move the gradients at and beside Sn. In our tests it moved some heavy elements' by next to nothing, and Bi's in Bi₂Se₃ by over half."], "structure": {"cell": {"a": 13.277, "b": 4.094, "c": 6.424, "beta": 118.44}, "sites": [["Li", "4i", 0.1882, 0, 0.0487], ["Sn", "4i", 0.4063, 0, 0.6453], ["S", "2a", 0, 0, 0], ["S", "4i", 0.2294, 0, 0.7145]], "relaxed_in": "r²SCAN", "starting_structure": "a calculated one from the Alexandria database"}, "values": {"sites": {"Li": {"Vzz_1e21_V_per_m2": -0.049, "asymmetry": 0.75, "Vzz_axis": "at 12° to its shortest bond (to S)", "isotope": "7Li", "quadrupole_coupling_size_MHz": 0.048, "highest_NQR_line_MHz": 0.026}, "Sn": {"Vzz_1e21_V_per_m2": -15.3, "asymmetry": 0.0}, "S1": {"Vzz_1e21_V_per_m2": -9.23, "asymmetry": 0.06, "isotope": "33S", "quadrupole_coupling_size_MHz": 15.5, "highest_NQR_line_MHz": 7.75}, "S2": {"Vzz_1e21_V_per_m2": 4.48, "asymmetry": 0.06, "isotope": "33S", "quadrupole_coupling_size_MHz": 7.51, "highest_NQR_line_MHz": 3.76}}}, "ground_state": {"method": "r²SCAN", "program": "dft", "energy_above_hull_meV_per_atom": 39, "magnetic_order": "none"}, "notes_on_the_results": {"notes": ["The remaining notes are on the crystal's structure and ground state.", "At its size, the gap in r²SCAN is typically 20 to 40% too narrow, by our tests, and can be under half the real one."]}, "run_times": {"this_property": ["r²SCAN single point with electric field gradients (7 atoms, 240 k-points): 10 s on 4 vCPUs (Intel Xeon)."]}}